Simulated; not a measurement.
{"formula": "Pt5Cu2In", "space_group": "Pbam", "property": "Bader charges", "method": {"name": "r²SCAN, with Bader's analysis of the density", "program": "our DFT code", "known_error": "In our tests on over 100 crystals, our DFT code's and VASP's mean charges of an element differed by 0.01 e in the median, and by about 0.3 e at most, in perchlorates, where our DFT code's match a calculation with all the electrons."}, "notes": ["Sites are numbered by element in the order of the structure's list, and are given only where an element's atoms differ by 0.05 e or more.", "A Bader charge is not an oxidation state: in a salt it's usually smaller, and in an alloy it also counts how the atoms share the space.", "Our own script averages the atoms' charges, and gives any maximum of the density on a bond between two like atoms of a non-metal or metalloid to those atoms.", "Electrons between the atoms, as in an electride, count as an atom's unless the density has a maximum there.", "The values leave out spin–orbit coupling."], "structure": {"cell": {"a": 5.506, "b": 11.004, "c": 3.948}, "sites": [["Pt", "2a", 0, 0, 0], ["Pt", "4g", 0.0064, 0.2513, 0], ["Pt", "4h", 0.2457, 0.6237, 0.5], ["Cu", "4h", 0.234, 0.8691, 0.5], ["In", "2c", 0, 0.5, 0]], "relaxed_in": "r²SCAN", "starting_structure": "a calculated one from the Alexandria database"}, "values": {"mean_charges_e": {"Pt": -0.37, "Cu": 0.42, "In": 1.0}, "charges_of_unlike_sites_e": {"Pt1": -0.4, "Pt2": -0.31, "Pt3": -0.41}, "mean_basin_volumes_Å3": {"Pt": 17.1, "Cu": 10.5, "In": 13.2}}, "ground_state": {"method": "r²SCAN", "program": "our DFT code", "energy_above_hull_meV_per_atom": 45, "magnetic_order": "none"}, "run_times": {"this_property": ["Our DFT code, r²SCAN single point with Bader charges (16 atoms, 378 k-points): 16 s on 16 vCPUs (AMD EPYC)."]}}